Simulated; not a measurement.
{"formula": "Tl2AsHS4", "space_group": "P1", "property": "refractive index and optical absorption", "method": {"name": "r²SCAN+rVV10 by independent particles, moved to HSE06's gap, without excitons, local fields, phonons or spin–orbit coupling", "program": "dft", "known_error": "In our tests on 54 crystals with direct gaps over 1.2 eV, it missed the refractive index measured below the gap by 3% on average, while Abbe numbers were about a quarter too high, and absorption near the edge was often only half the measured."}, "notes": ["Local fields, which are strong in a molecule or a molecular ion, would lower the index most along its bonds, and can halve the birefringence. If p, d or f levels of Tl form a band edge, spin–orbit coupling mixes them, which can brighten a weak or forbidden transition, though not one that parity forbids, and can shrink the spread between polarisations.", "The onsets share the error of HSE06's gap. In our tests on 56 compounds of Tl, Pb or Bi, HSE06 without spin–orbit coupling missed the measured gap by 0.5 eV on average, and was usually too wide.", "Coordinates of k are in the reciprocal axes of the conventional cell.", "The remaining notes are on the crystal's structure and ground state.", "The gap in r²SCAN+rVV10 is typically 20 to 30% too narrow, by our tests.", "With spin–orbit coupling a gap in r²SCAN+rVV10 is usually too narrow, so it needn't be nearer the real one than the gap without."], "caution": "Some of these results are doubtful; see the notes after them.", "structure": {"cell": {"a": 6.226, "b": 6.361, "c": 6.361, "alpha": 103.77, "beta": 117.14, "gamma": 107.57}, "sites": [["Tl", "1a", 0, 0, 0], ["Tl", "1a", 0.5189, 0.189, 0.6918], ["As", "1a", 0.9898, 0.4752, 0.5166], ["H", "1a", 0.6056, 0.6307, 0.2898], ["S", "1a", 0.0953, 0.5349, 0.9073], ["S", "1a", 0.3485, 0.5533, 0.5115], ["S", "1a", 0.6357, 0.1223, 0.226], ["S", "1a", 0.8788, 0.7614, 0.4046]], "relaxed_in": "r²SCAN+rVV10", "starting_structure": "a calculated one from the Alexandria database"}, "values": {"refractive_index_at_long_wavelengths": 2.58, "electronic_permittivity": 6.68, "refractive_index_at_589_nm": 2.82, "refractive_index_at_589_nm_by_polarisation": {"at 36° from c": 2.71, "nearly perpendicular to the bc plane": 2.83, "at 22° from b": 2.91}, "birefringence_at_long_wavelengths": 0.13, "birefringence_at_589_nm": 0.196, "abbe_number": null, "onset_of_direct_absorption_at_1_per_μm_eV": 2.87, "onset_above_band_gap_eV": 0.4, "onset_of_direct_absorption_at_10_per_μm_eV": 3.06, "direct_absorption_at_589_nm_per_μm": 0, "efficiency_of_an_ideal_solar_cell_0.5_μm_thick_by_direct_absorption_percent": 6.7}, "ground_state": {"method": "r²SCAN+rVV10", "program": "dft", "energy_above_hull_meV_per_atom": 44, "magnetic_order": "none"}, "notes_on_the_results": {"notes": ["Every transition is moved up by 0.58 eV, which makes the least direct gap 2.64 eV, as in HSE06. The band gap in HSE06 is 2.47 eV, and without phonons nothing is absorbed between the two.", "The transition across r²SCAN+rVV10's least direct gap, at a point near k = (−0.43, 0.43, 0.38), is weak: its Kane energy 2|p|²/m is 0.10 eV, as a mean over polarisations. The first transition at that point whose mean Kane energy is 1 eV or more lies 1.14 eV higher.", "Some polarisation reaches 1 per μm at 2.74 eV, and at 2.92 eV all of them do, a spread of 0.18 eV. The first polarisation lies at 42° from c and the last at 20° from a, 86° apart.", "Up to 10 eV, the mean ε₂, smoothed by 0.1 eV, has a peak of 9.5 at 5.2 eV.", "The mean index rises by 0.2424 from 656 to 486 nm, for an Abbe number of 7.5, which doesn't count, since the crystal absorbs at or near those wavelengths.", "Sunlight (AM1.5G) offers 6.6 mA/cm² above the band gap of 2.47 eV, of which a film 500 nm thick on a mirror, with no reflection at its front, absorbs 3.4 by direct transitions. With only the radiative loss of a perfect absorber with that gap, a film's efficiency would be 6.7%.", "Spin–orbit coupling, which is left out, narrows the least direct gap by 0.14 eV, and may move the onsets by as much."]}, "run_times": {"this_property": ["HSE06 single point with band energies (8 atoms, 4×4×4 k-mesh, bands at 8 k-points): 27 s on 16 vCPUs (Intel Xeon).", "r²SCAN+rVV10 single point with independent-particle optics (8 atoms, 120 k-points, 60-point k-mesh for the optics, 69 bands, k·p interpolation between the k-points): 64 s on 4 vCPUs (Intel Xeon).", "r²SCAN+rVV10 single point with independent-particle optics (8 atoms, 120 k-points, 1 k-point for the optics, 15 empty bands): 69 s on 4 vCPUs (Intel Xeon).", "Together these used 16 vCPU-minutes."]}}